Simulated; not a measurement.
{"formula": "Pt9Zn2In", "space_group": "P4/mmm", "property": "orbital make-up of the electronic states", "method": {"name": "r²SCAN, with Löwdin's projections of the states", "program": "our DFT code", "known_error": "In our tests on 61 crystals, our DFT code and VASP agreed within 0.05 eV on a centre and 1 point on a share nine times in ten, but another choice of orbitals often changes a share by 10 to 60% of itself, and typically moves a centre by 0.1 eV, or by 0.3 for an early metal's d and 0.7 for a metal's p."}, "notes": ["Our DFT code projects the states on free atoms' orbitals, made orthogonal by Löwdin's method, and our own script averages over energy, so counts and shares are approximate.", "A shell's centre is the mean energy of the middle 80% of its filled states, over all its element's atoms, and its marks are the means around their 10% and 90% points. Its count includes its share of the bonds, so a formally empty shell has one too.", "In our tests against measurement (in arXiv:1505.05245 and arXiv:2007.11150), r²SCAN put the d states of Zn and Cd 1.6 to 3.2 eV too high.", "Energies are from the Fermi level, and states are counted down to −12 eV, or −17 for Zn 3d, In 5s and In 5p. A shell may have gaps between its marks, so its centre is a mean and needn't be a level. Weight in a distant band can pull a mark far out, and the centre too.", "Densities of states are of both spins, and are converged to about 5%, except beside narrow peaks and in dips. Those at the Fermi level are averaged over about 0.1 eV, so beside a steep edge they take in its tail.", "The rest of the states lies in shells that aren't named, such as most elements' outer s, or in no orbital, as between the atoms. Most metals' empty p shells aren't projected on, so their neighbours' counts and shares take in part of that weight.", "These states are calculated without spin–orbit coupling, which would split In 5p and Pt 5d."], "structure": {"cell": {"a": 3.936, "c": 11.809}, "sites": [["Pt", "1a", 0, 0, 0], ["Pt", "2e", 0, 0.5, 0.5], ["Pt", "2g", 0, 0, 0.3374], ["Pt", "4i", 0, 0.5, 0.1753], ["Zn", "2h", 0.5, 0.5, 0.3375], ["In", "1c", 0.5, 0.5, 0]], "relaxed_in": "r²SCAN", "starting_structure": "a calculated one from the Alexandria database"}, "values": {"filled_shells": {"Pt 5d": {"electrons_per_atom": 9.0, "centre_eV": -3.25, "lower_mark_eV": -5.8, "upper_mark_eV": -1.0}, "Zn 3d": {"electrons_per_atom": 10.0, "centre_eV": -7.05, "lower_mark_eV": -7.4, "upper_mark_eV": -5.7}, "In 5s": {"electrons_per_atom": 1.2, "centre_eV": -6.5, "lower_mark_eV": -9.3, "upper_mark_eV": -0.5}, "In 5p": {"electrons_per_atom": 2.1, "centre_eV": -4.74, "lower_mark_eV": -7.8, "upper_mark_eV": -1.5}}, "states_at_the_fermi_level_per_eV_per_atom": 0.79, "mean_states_per_eV_per_atom_in_ranges_from_the_fermi_level": {"−1.5 to 0 eV": 0.97, "−0.3 to 0 eV": 0.86, "0 to 0.3 eV": 0.73, "0 to 1.5 eV": 0.31}, "shares_at_the_fermi_level_percent": {"Pt 5d": 81, "In 5s": 2, "In 5p": 1, "the rest": 16}, "states_at_the_fermi_level_per_eV_per_atom_of_its_element": {"Pt 5d": 0.84, "Zn 3d": 0.016, "In 5s": 0.18, "In 5p": 0.12}}, "ground_state": {"method": "r²SCAN", "program": "our DFT code", "energy_above_hull_meV_per_atom": 6, "magnetic_order": "none"}, "notes_on_the_results": {"notes": ["Within 1.5 eV of the Fermi level the density of states, per eV and atom and averaged over about 0.1 eV, is highest (1.59) at −1.45 eV. Within 1.5 eV of the Fermi level it is lowest (0.058) at +1.20 eV."]}, "run_times": {"this_property": ["Our DFT code, r²SCAN single point with density of states (12 atoms, 243 k-points, 1,734-point k-mesh for the density of states): 18 s on 16 vCPUs (AMD EPYC)."]}}